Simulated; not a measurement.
{"material": "amorphous Mg₀.₇Si₀.₃O₁.₃ on 4H-SiC", "family": "amorphous insulators on GaN and silicon carbide", "design": {"channel": "4H-SiC", "host": "Mg", "guest": "Si", "share": 0.3, "nitrogen": 0}, "what": "one periodic stack of amorphous Mg₀.₇Si₀.₃O₁.₃ and 4H-SiC(0001), with two interfaces", "formula": "Mg35C120H24O77Si135", "method": "Quenched from the melt with the learned potential PET-MAD, and partly relaxed in r²SCAN with the channel's inner planes held. The barriers use this stack's line-up, HSE06 edges for the channel, and dielectric-dependent PBE0 edges for the vibrating glass. The channel is two mirrored halves, whose backs are capped with hydrogen and face each other across a gap.", "check_against_measurements": {"summary": "Barriers for holes were compared with 18 photoemission values from three groups, mostly of simple oxides on GaN. A change of insulator within one group's values was 0.63 eV off, against 1.03 eV for predicting no change, but among the metal oxides alone it was hardly better than predicting no change. Barriers for electrons failed the same check (1.6 eV off, no better than no change), and oxynitrides, the interface's own dipole and the other properties are unchecked.", "properties": {"barrier for holes": {"bar": "missed, with an error in a change of 0.63 eV, where 0.5 was allowed and predicting no change gives 1.03", "least_change_taken_as_resolved": "0.65 eV"}}, "failed": {"barrier for electrons": "an error in a change of 1.63 eV, against a bar of 0.50 and 1.60 for predicting no change"}}, "known_limit": "Against 12 measured cases on GaN and SiC, ten of this method's conduction edges were within about 0.8 eV, as often high as low. MgO's was about 3 eV too low, and that of an oxide of Al and Ti 1.5 eV too high. So a change in the barrier for electrons between insulators was no better than predicting none.", "caveats": ["By our own rule, a cell is partly crystallised if its cations' strongest Bragg peak is over half a perfect crystal's. Glassy ones have 0.15 to 0.4 of it, and some lie between.", "The hybrid's gaps of these glasses can miss those of real films by about 2 eV either way. Silica's is 9.9 eV against a measured 8.9 (Afanas'ev and Stesmans, 2000), and MgO's barriers on GaN are 2.3 eV for holes and 0.1 for electrons, against a measured 1.2 and 2.8 (Supardan and colleagues, 2019)."], "why_null": "On GaN, this method put the conduction edge about 3 eV too low for MgO, and 1.5 eV too high for an oxide of Al and Ti, so it gives no barrier for electrons for insulators like those.", "quench_ps": 13.8, "partly_crystallised": false, "strongest_bragg_peak_of_the_cations": 0.218, "barriers_ev": {"electrons": null, "holes": 3.15}, "r2scan_gap_at_one_k_point_ev": 1.704, "largest_force_left_ev_angstrom": 0.04, "structure_from_learned_potential": {"lattice_angstrom": [[9.228, 5.328, 0.0], [-9.228, 5.328, 0.0], [0.0, 0.0, 45.27]], "sites_fractional": [["Si", 0.993, 0.4987, 0.6066], ["Si", 0.1698, 0.8408, 0.6057], ["Si", 0.9973, 0.0005, 0.6055], ["Si", 0.1667, 0.3318, 0.6057], ["Si", 0.3331, 0.6687, 0.5974], ["Si", 0.3338, 0.1703, 0.6056], ["Si", 0.5001, 0.5017, 0.607], ["Si", 0.6683, 0.8325, 0.6065], ["Si", 0.4982, 0.003, 0.6059], ["Si", 0.665, 0.3321, 0.606], ["Si", 0.8323, 0.6659, 0.6072], ["Si", 0.829, 0.1665, 0.6049], ["C", 0.1638, 0.6672, 0.5929], ["C", 0.3332, 0.0032, 0.5911], ["C", 0.1655, 0.1672, 0.5912], ["C", 0.333, 0.5003, 0.5921], ["C", 0.5008, 0.8345, 0.5919], ["C", 0.5001, 0.3371, 0.5918], ["C", 0.6649, 0.6659, 0.592], ["C", 0.8304, 1.0, 0.5914], ["C", 0.6651, 0.1672, 0.5908], ["C", 0.832, 0.4999, 0.5917], ["C", 0.9998, 0.8336, 0.5922], ["C", 0.0001, 0.3354, 0.5925], ["Si", 0.165, 0.6666, 0.5493], ["Si", 0.3332, 0.0013, 0.5498], ["Si", 0.1661, 0.1663, 0.5498], ["Si", 0.3338, 0.4992, 0.5492], ["Si", 0.5013, 0.8344, 0.5492], ["Si", 0.5006, 0.3343, 0.5502], ["Si", 0.6667, 0.6662, 0.5503], ["Si", 0.8328, 0.9997, 0.5499], ["Si", 0.6662, 0.1671, 0.5497], ["Si", 0.8326, 0.4995, 0.5502], ["Si", 0.9999, 0.8337, 0.5503], ["Si", 0.9993, 0.3332, 0.5502], ["C", 0.1667, 0.5, 0.5359], ["C", 0.3333, 0.8333, 0.5359], ["C", 0.1667, 1.0, 0.5359], ["C", 0.3333, 0.3333, 0.5359], ["C", 0.5, 0.6667, 0.5359], ["C", 0.5, 0.1667, 0.5359], ["C", 0.6667, 0.5, 0.5359], ["C", 0.8333, 0.8333, 0.5359], ["C", 0.6667, 1.0, 0.5359], ["C", 0.8333, 0.3333, 0.5359], ["C", 0.0, 0.6667, 0.5359], ["C", 0.0, 0.1667, 0.5359], ["Si", 0.1667, 0.5, 0.4941], ["Si", 0.3333, 0.8333, 0.4941], ["Si", 0.1667, 1.0, 0.4941], ["Si", 0.3333, 0.3333, 0.4941], ["Si", 0.5, 0.6667, 0.4941], ["Si", 0.5, 0.1667, 0.4941], ["Si", 0.6667, 0.5, 0.4941], ["Si", 0.8333, 0.8333, 0.4941], ["Si", 0.6667, 1.0, 0.4941], ["Si", 0.8333, 0.3333, 0.4941], ["Si", 0.0, 0.6667, 0.4941], ["Si", 0.0, 0.1667, 0.4941], ["C", 0.1667, 0.6667, 0.4802], ["C", 0.3333, 0.0, 0.4802], ["C", 0.1667, 0.1667, 0.4802], ["C", 0.3333, 0.5, 0.4802], ["C", 0.5, 0.8333, 0.4802], ["C", 0.5, 0.3333, 0.4802], ["C", 0.6667, 0.6667, 0.4802], ["C", 0.8333, 0.0, 0.4802], ["C", 0.6667, 0.1667, 0.4802], ["C", 0.8333, 0.5, 0.4802], ["C", 0.0, 0.8333, 0.4802], ["C", 0.0, 0.3333, 0.4802], ["Si", 0.1667, 0.6667, 0.4385], ["Si", 0.3333, 0.0, 0.4385], ["Si", 0.1667, 0.1667, 0.4385], ["Si", 0.3333, 0.5, 0.4385], ["Si", 0.5, 0.8333, 0.4385], ["Si", 0.5, 0.3333, 0.4385], ["Si", 0.6667, 0.6667, 0.4385], ["Si", 0.8333, 0.0, 0.4385], ["Si", 0.6667, 0.1667, 0.4385], ["Si", 0.8333, 0.5, 0.4385], ["Si", 0.0, 0.8333, 0.4385], ["Si", 0.0, 0.3333, 0.4385], ["C", 1.0, 0.5, 0.4247], ["C", 0.1667, 0.8333, 0.4247], ["C", 0.0, 0.0, 0.4247], ["C", 0.1667, 0.3333, 0.4247], ["C", 0.3333, 0.6667, 0.4247], ["C", 0.3333, 0.1667, 0.4247], ["C", 0.5, 0.5, 0.4247], ["C", 0.6667, 0.8333, 0.4247], ["C", 0.5, 1.0, 0.4247], ["C", 0.6667, 0.3333, 0.4247], ["C", 0.8333, 0.6667, 0.4247], ["C", 0.8333, 0.1667, 0.4247], ["Si", 1.0, 0.5, 0.3829], ["Si", 0.1667, 0.8333, 0.3829], ["Si", 0.0, 0.0, 0.3829], ["Si", 0.1667, 0.3333, 0.3829], ["Si", 0.3333, 0.6667, 0.3829], ["Si", 0.3333, 0.1667, 0.3829], ["Si", 0.5, 0.5, 0.3829], ["Si", 0.6667, 0.8333, 0.3829], ["Si", 0.5, 1.0, 0.3829], ["Si", 0.6667, 0.3333, 0.3829], ["Si", 0.8333, 0.6667, 0.3829], ["Si", 0.8333, 0.1667, 0.3829], ["C", 0.1667, 0.6667, 0.3689], ["C", 0.3333, 0.0, 0.3689], ["C", 0.1667, 0.1667, 0.3689], ["C", 0.3333, 0.5, 0.3689], ["C", 0.5, 0.8333, 0.3689], ["C", 0.5, 0.3333, 0.3689], ["C", 0.6667, 0.6667, 0.3689], ["C", 0.8333, 0.0, 0.3689], ["C", 0.6667, 0.1667, 0.3689], ["C", 0.8333, 0.5, 0.3689], ["C", 0.0, 0.8333, 0.3689], ["C", 0.0, 0.3333, 0.3689], ["H", 0.1667, 0.6667, 0.3453], ["H", 0.3333, 0.0, 0.3453], ["H", 0.1667, 0.1667, 0.3453], ["H", 0.3333, 0.5, 0.3453], ["H", 0.5, 0.8333, 0.3453], ["H", 0.5, 0.3333, 0.3453], ["H", 0.6667, 0.6667, 0.3453], ["H", 0.8333, 0.0, 0.3453], ["H", 0.6667, 0.1667, 0.3453], ["H", 0.8333, 0.5, 0.3453], ["H", 0.0, 0.8333, 0.3453], ["H", 0.0, 0.3333, 0.3453], ["Si", 0.0022, 0.5015, 0.9998], ["Si", 0.168, 0.8325, 0.9998], ["Si", 0.9977, 0.9995, 0.0023], ["Si", 0.1651, 0.3338, 0.9985], ["Si", 0.3307, 0.6646, 0.9986], ["Si", 0.329, 0.161, 0.0004], ["Si", 0.4938, 0.4952, 0.9988], ["Si", 0.6652, 0.8328, 0.0008], ["Si", 0.4986, 0.9996, 0.9988], ["Si", 0.6674, 0.3313, 0.999], ["Si", 0.8322, 0.6648, 0.9984], ["Si", 0.8328, 0.1667, 0.002], ["C", 0.1667, 0.6669, 0.0141], ["C", 0.3331, 0.9986, 0.0143], ["C", 0.1651, 0.1668, 0.0136], ["C", 0.3305, 0.4986, 0.0135], ["C", 0.4984, 0.8324, 0.0129], ["C", 0.4985, 0.3302, 0.0129], ["C", 0.6643, 0.664, 0.0123], ["C", 0.8316, 0.9989, 0.0153], ["C", 0.6653, 0.165, 0.0138], ["C", 0.8326, 0.4997, 0.0129], ["C", 0.9987, 0.8319, 0.0131], ["C", 0.9999, 0.333, 0.0138], ["Si", 0.1669, 0.6667, 0.0555], ["Si", 0.3336, 0.9998, 0.0557], ["Si", 0.1667, 0.1673, 0.0557], ["Si", 0.3326, 0.4998, 0.0552], ["Si", 0.4993, 0.8331, 0.0552], ["Si", 0.4998, 0.3327, 0.0551], ["Si", 0.666, 0.6658, 0.0551], ["Si", 0.8329, 0.9998, 0.0565], ["Si", 0.666, 0.1664, 0.0556], ["Si", 0.8331, 0.5001, 0.0551], ["Si", 0.9997, 0.8325, 0.0555], ["Si", 0.0005, 0.3337, 0.0556], ["C", 0.1667, 0.5, 0.0694], ["C", 0.3333, 0.8333, 0.0694], ["C", 0.1667, 1.0, 0.0694], ["C", 0.3333, 0.3333, 0.0694], ["C", 0.5, 0.6667, 0.0694], ["C", 0.5, 0.1667, 0.0694], ["C", 0.6667, 0.5, 0.0694], ["C", 0.8333, 0.8333, 0.0694], ["C", 0.6667, 1.0, 0.0694], ["C", 0.8333, 0.3333, 0.0694], ["C", 0.0, 0.6667, 0.0694], ["C", 0.0, 0.1667, 0.0694], ["Si", 0.1667, 0.5, 0.1112], ["Si", 0.3333, 0.8333, 0.1112], ["Si", 0.1667, 1.0, 0.1112], ["Si", 0.3333, 0.3333, 0.1112], ["Si", 0.5, 0.6667, 0.1112], ["Si", 0.5, 0.1667, 0.1112], ["Si", 0.6667, 0.5, 0.1112], ["Si", 0.8333, 0.8333, 0.1112], ["Si", 0.6667, 1.0, 0.1112], ["Si", 0.8333, 0.3333, 0.1112], ["Si", 0.0, 0.6667, 0.1112], ["Si", 0.0, 0.1667, 0.1112], ["C", 0.1667, 0.6667, 0.1252], ["C", 0.3333, 0.0, 0.1252], ["C", 0.1667, 0.1667, 0.1252], ["C", 0.3333, 0.5, 0.1252], ["C", 0.5, 0.8333, 0.1252], ["C", 0.5, 0.3333, 0.1252], ["C", 0.6667, 0.6667, 0.1252], ["C", 0.8333, 0.0, 0.1252], ["C", 0.6667, 0.1667, 0.1252], ["C", 0.8333, 0.5, 0.1252], ["C", 0.0, 0.8333, 0.1252], ["C", 0.0, 0.3333, 0.1252], ["Si", 0.1667, 0.6667, 0.1669], ["Si", 0.3333, 0.0, 0.1669], ["Si", 0.1667, 0.1667, 0.1669], ["Si", 0.3333, 0.5, 0.1669], ["Si", 0.5, 0.8333, 0.1669], ["Si", 0.5, 0.3333, 0.1669], ["Si", 0.6667, 0.6667, 0.1669], ["Si", 0.8333, 0.0, 0.1669], ["Si", 0.6667, 0.1667, 0.1669], ["Si", 0.8333, 0.5, 0.1669], ["Si", 0.0, 0.8333, 0.1669], ["Si", 0.0, 0.3333, 0.1669], ["C", 1.0, 0.5, 0.1806], ["C", 0.1667, 0.8333, 0.1806], ["C", 0.0, 0.0, 0.1806], ["C", 0.1667, 0.3333, 0.1806], ["C", 0.3333, 0.6667, 0.1806], ["C", 0.3333, 0.1667, 0.1806], ["C", 0.5, 0.5, 0.1806], ["C", 0.6667, 0.8333, 0.1806], ["C", 0.5, 1.0, 0.1806], ["C", 0.6667, 0.3333, 0.1806], ["C", 0.8333, 0.6667, 0.1806], ["C", 0.8333, 0.1667, 0.1806], ["Si", 1.0, 0.5, 0.2225], ["Si", 0.1667, 0.8333, 0.2225], ["Si", 0.0, 0.0, 0.2225], ["Si", 0.1667, 0.3333, 0.2225], ["Si", 0.3333, 0.6667, 0.2225], ["Si", 0.3333, 0.1667, 0.2225], ["Si", 0.5, 0.5, 0.2225], ["Si", 0.6667, 0.8333, 0.2225], ["Si", 0.5, 1.0, 0.2225], ["Si", 0.6667, 0.3333, 0.2225], ["Si", 0.8333, 0.6667, 0.2225], ["Si", 0.8333, 0.1667, 0.2225], ["C", 0.1667, 0.6667, 0.2364], ["C", 0.3333, 0.0, 0.2364], ["C", 0.1667, 0.1667, 0.2364], ["C", 0.3333, 0.5, 0.2364], ["C", 0.5, 0.8333, 0.2364], ["C", 0.5, 0.3333, 0.2364], ["C", 0.6667, 0.6667, 0.2364], ["C", 0.8333, 0.0, 0.2364], ["C", 0.6667, 0.1667, 0.2364], ["C", 0.8333, 0.5, 0.2364], ["C", 0.0, 0.8333, 0.2364], ["C", 0.0, 0.3333, 0.2364], ["H", 0.1667, 0.6667, 0.26], ["H", 0.3333, 0.0, 0.26], ["H", 0.1667, 0.1667, 0.26], ["H", 0.3333, 0.5, 0.26], ["H", 0.5, 0.8333, 0.26], ["H", 0.5, 0.3333, 0.26], ["H", 0.6667, 0.6667, 0.26], ["H", 0.8333, 0.0, 0.26], ["H", 0.6667, 0.1667, 0.26], ["H", 0.8333, 0.5, 0.26], ["H", 0.0, 0.8333, 0.26], ["H", 0.0, 0.3333, 0.26], ["O", 0.9803, 0.492, 0.6433], ["O", 0.9944, 0.1594, 0.6897], ["O", 0.3949, 0.6341, 0.7132], ["O", 0.5059, 0.8436, 0.9017], ["O", 0.3719, 0.5502, 0.9049], ["Mg", 0.504, 0.3335, 0.6633], ["O", 0.8816, 0.4472, 0.7011], ["O", 0.8289, 0.1716, 0.6412], ["O", 0.1388, 0.5018, 0.6831], ["O", 0.2212, 0.6812, 0.9063], ["O", 0.4903, 0.0031, 0.9626], ["Mg", 0.2327, 0.5223, 0.7524], ["O", 0.9926, 0.0085, 0.6411], ["O", 0.0057, 0.8018, 0.9139], ["Mg", 0.0445, 0.5144, 0.8137], ["O", 0.3498, 0.0127, 0.9082], ["Si", 0.0152, 0.545, 0.6789], ["Mg", 0.3298, 0.7914, 0.822], ["Mg", 0.4933, 0.1717, 0.943], ["O", 0.172, 0.124, 0.9057], ["Mg", 0.632, 0.1462, 0.6653], ["O", 0.2384, 0.2422, 0.804], ["O", 0.6492, 0.3887, 0.7446], ["O", 0.6445, 0.2377, 0.8933], ["O", 0.0749, 0.3459, 0.7352], ["O", 0.6722, 0.319, 0.9629], ["O", 0.8449, 0.0534, 0.8085], ["O", 0.1849, 0.8421, 0.6413], ["Mg", 0.7352, 0.4225, 0.7833], ["Si", 0.3689, 0.7701, 0.718], ["O", 0.396, 0.1946, 0.8673], ["O", 0.4838, 0.3375, 0.9173], ["Si", 0.5671, 0.2284, 0.7298], ["Mg", 0.6846, 0.929, 0.7801], ["O", 0.6023, 0.2895, 0.8158], ["Si", 0.3084, 0.4162, 0.7963], ["Mg", 0.8663, 0.3312, 0.8776], ["O", 0.8525, 0.5295, 0.9123], ["O", 0.0507, 0.7066, 0.6874], ["Mg", 0.6718, 0.6648, 0.6629], ["O", 0.519, 0.9, 0.7343], ["O", 0.4894, 0.5019, 0.6442], ["O", 0.8991, 0.6918, 0.7508], ["Mg", 0.1253, 0.9655, 0.941], ["Si", 0.2548, 0.0568, 0.8853], ["O", 0.8341, 0.6665, 0.962], ["O", 0.191, 0.4725, 0.7974], ["O", 0.6258, 0.0943, 0.7841], ["Si", 0.8331, 0.0049, 0.9525], ["Si", 0.5602, 0.1188, 0.8136], ["Mg", 0.1471, 0.9102, 0.8183], ["Mg", 0.4377, 0.3169, 0.8307], ["Mg", 0.0051, 0.1791, 0.899], ["Mg", 0.5469, 0.6036, 0.7389], ["O", 0.484, 0.8094, 0.7973], ["Mg", 0.1619, 0.1382, 0.6646], ["O", 0.9894, 0.3493, 0.9112], ["O", 0.8348, 0.1501, 0.965], ["O", 0.6559, 0.3201, 0.6417], ["Mg", 0.0626, 0.6752, 0.7651], ["O", 0.6866, 0.0163, 0.6886], ["O", 0.192, 0.9947, 0.6894], ["Mg", 0.8496, 0.3741, 0.9391], ["O", 0.3229, 0.6657, 0.9628], ["O", 0.175, 0.8415, 0.964], ["O", 0.6983, 0.8684, 0.8521], ["Mg", 0.3085, 0.3016, 0.9417], ["O", 0.9805, 0.0012, 0.9647], ["O", 0.7205, 0.6899, 0.9119], ["O", 0.5233, 0.2254, 0.6956], ["O", 0.6759, 0.8299, 0.6423], ["Mg", 0.4282, 0.9418, 0.7696], ["Mg", 0.8955, 0.3473, 0.7387], ["Mg", 0.0423, 0.6605, 0.8894], ["O", 0.8424, 0.0103, 0.9174], ["O", 0.9339, 0.4625, 0.775], ["Mg", 0.1615, 0.4983, 0.938], ["O", 0.3347, 0.1838, 0.6412], ["Si", 0.1015, 0.2275, 0.7185], ["O", 0.7909, 0.6085, 0.8043], ["O", 0.4969, 0.9981, 0.6405], ["O", 0.8016, 0.0233, 0.7446], ["Mg", 0.2768, 0.1206, 0.723], ["O", 0.4754, 0.48, 0.9634], ["O", 0.8826, 0.1587, 0.8638], ["O", 0.6963, 0.7467, 0.771], ["O", 0.6904, 0.8586, 0.9642], ["O", 0.6269, 0.0691, 0.8425], ["O", 0.4403, 0.4954, 0.8204], ["Si", 0.8415, 0.7417, 0.7798], ["Si", 0.1952, 0.8573, 0.6768], ["Mg", 0.7894, 0.5593, 0.7175], ["O", 0.9457, 0.5098, 0.853], ["Mg", 0.5336, 0.5492, 0.9246], ["O", 0.1409, 0.7294, 0.8057], ["Mg", 0.331, 0.8324, 0.941], ["O", 0.1113, 0.1208, 0.7426], ["O", 0.314, 0.1479, 0.9636], ["Mg", 0.5241, 0.702, 0.8281], ["Si", 0.7745, 0.037, 0.8405], ["O", 0.3824, 0.0048, 0.813], ["O", 0.262, 0.2932, 0.7003], ["Si", 0.5462, 0.3154, 0.8867], ["O", 0.3637, 0.6981, 0.8551], ["Mg", 0.0295, 0.0946, 0.7835], ["Mg", 0.7805, 0.531, 0.8425], ["Si", 0.3636, 0.6859, 0.8909], ["Mg", 0.5265, 0.0246, 0.8847], ["O", 0.639, 0.5898, 0.7022], ["Mg", 0.8278, 0.0054, 0.6633], ["O", 0.0085, 0.4977, 0.9642], ["O", 0.1772, 0.3353, 0.6418], ["Si", 0.8522, 0.6718, 0.926], ["O", 0.4215, 0.1063, 0.7467], ["O", 0.3768, 0.4656, 0.763], ["O", 0.697, 0.1859, 0.7296], ["O", 0.1673, 0.3351, 0.962], ["O", 0.9826, 0.8906, 0.7932], ["O", 0.6077, 0.4481, 0.8645], ["Mg", 0.6973, 0.8452, 0.8955], ["O", 0.8245, 0.6589, 0.6422], ["Mg", 0.0062, 0.3117, 0.6616], ["Mg", 0.3142, 0.483, 0.6788], ["Si", 0.687, 0.0274, 0.7233], ["O", 0.3285, 0.8388, 0.6905], ["O", 0.1638, 0.9359, 0.861], ["O", 0.2505, 0.724, 0.7454]]}, "structure_after_r2scan": {"lattice_angstrom": [[9.228, 5.328, 0.0], [-9.228, 5.328, 0.0], [0.0, 0.0, 45.27]], "sites_fractional": [["Si", 0.993, 0.4983, 0.6066], ["Si", 0.1688, 0.8397, 0.6058], ["Si", 0.9976, 0.9997, 0.6055], ["Si", 0.1664, 0.3313, 0.6058], ["Si", 0.3331, 0.6682, 0.598], ["Si", 0.3324, 0.1683, 0.6055], ["Si", 0.5003, 0.5013, 0.6071], ["Si", 0.6686, 0.8317, 0.6063], ["Si", 0.4967, 0.0009, 0.6057], ["Si", 0.6649, 0.3308, 0.6062], ["Si", 0.832, 0.6649, 0.6072], ["Si", 0.8301, 0.166, 0.6046], ["C", 0.1635, 0.6666, 0.593], ["C", 0.3323, 0.0019, 0.591], ["C", 0.1653, 0.1667, 0.5912], ["C", 0.333, 0.4999, 0.5923], ["C", 0.5009, 0.8338, 0.5918], ["C", 0.4999, 0.3358, 0.5921], ["C", 0.6649, 0.6652, 0.592], ["C", 0.8311, 0.9997, 0.5913], ["C", 0.6652, 0.1662, 0.591], ["C", 0.8314, 0.4988, 0.5919], ["C", 0.9994, 0.8328, 0.5923], ["C", 0.0002, 0.3351, 0.5925], ["Si", 0.1652, 0.6665, 0.5494], ["Si", 0.333, 0.0011, 0.5499], ["Si", 0.1659, 0.166, 0.5499], ["Si", 0.3338, 0.4994, 0.5492], ["Si", 0.5011, 0.8339, 0.5493], ["Si", 0.5008, 0.3343, 0.5503], ["Si", 0.6666, 0.6659, 0.5504], ["Si", 0.8329, 0.9995, 0.5499], ["Si", 0.6662, 0.1669, 0.5499], ["Si", 0.8325, 0.4992, 0.5503], ["Si", 0.9999, 0.8336, 0.5504], ["Si", 0.9994, 0.3332, 0.5502], ["C", 0.1667, 0.5, 0.5359], ["C", 0.3333, 0.8333, 0.5359], ["C", 0.1667, 1.0, 0.5359], ["C", 0.3333, 0.3333, 0.5359], ["C", 0.5, 0.6667, 0.5359], ["C", 0.5, 0.1667, 0.5359], ["C", 0.6667, 0.5, 0.5359], ["C", 0.8333, 0.8333, 0.5359], ["C", 0.6667, 1.0, 0.5359], ["C", 0.8333, 0.3333, 0.5359], ["C", 0.0, 0.6667, 0.5359], ["C", 0.0, 0.1667, 0.5359], ["Si", 0.1667, 0.5, 0.4941], ["Si", 0.3333, 0.8333, 0.4941], ["Si", 0.1667, 1.0, 0.4941], ["Si", 0.3333, 0.3333, 0.4941], ["Si", 0.5, 0.6667, 0.4941], ["Si", 0.5, 0.1667, 0.4941], ["Si", 0.6667, 0.5, 0.4941], ["Si", 0.8333, 0.8333, 0.4941], ["Si", 0.6667, 1.0, 0.4941], ["Si", 0.8333, 0.3333, 0.4941], ["Si", 0.0, 0.6667, 0.4941], ["Si", 0.0, 0.1667, 0.4941], ["C", 0.1667, 0.6667, 0.4802], ["C", 0.3333, 0.0, 0.4802], ["C", 0.1667, 0.1667, 0.4802], ["C", 0.3333, 0.5, 0.4802], ["C", 0.5, 0.8333, 0.4802], ["C", 0.5, 0.3333, 0.4802], ["C", 0.6667, 0.6667, 0.4802], ["C", 0.8333, 0.0, 0.4802], ["C", 0.6667, 0.1667, 0.4802], ["C", 0.8333, 0.5, 0.4802], ["C", 0.0, 0.8333, 0.4802], ["C", 0.0, 0.3333, 0.4802], ["Si", 0.1667, 0.6667, 0.4385], ["Si", 0.3333, 0.0, 0.4385], ["Si", 0.1667, 0.1667, 0.4385], ["Si", 0.3333, 0.5, 0.4385], ["Si", 0.5, 0.8333, 0.4385], ["Si", 0.5, 0.3333, 0.4385], ["Si", 0.6667, 0.6667, 0.4385], ["Si", 0.8333, 0.0, 0.4385], ["Si", 0.6667, 0.1667, 0.4385], ["Si", 0.8333, 0.5, 0.4385], ["Si", 0.0, 0.8333, 0.4385], ["Si", 0.0, 0.3333, 0.4385], ["C", 1.0, 0.5, 0.4247], ["C", 0.1667, 0.8333, 0.4247], ["C", 0.0, 0.0, 0.4247], ["C", 0.1667, 0.3333, 0.4247], ["C", 0.3333, 0.6667, 0.4247], ["C", 0.3333, 0.1667, 0.4247], ["C", 0.5, 0.5, 0.4247], ["C", 0.6667, 0.8333, 0.4247], ["C", 0.5, 1.0, 0.4247], ["C", 0.6667, 0.3333, 0.4247], ["C", 0.8333, 0.6667, 0.4247], ["C", 0.8333, 0.1667, 0.4247], ["Si", 1.0, 0.5, 0.3829], ["Si", 0.1667, 0.8333, 0.3829], ["Si", 0.0, 0.0, 0.3829], ["Si", 0.1667, 0.3333, 0.3829], ["Si", 0.3333, 0.6667, 0.3829], ["Si", 0.3333, 0.1667, 0.3829], ["Si", 0.5, 0.5, 0.3829], ["Si", 0.6667, 0.8333, 0.3829], ["Si", 0.5, 1.0, 0.3829], ["Si", 0.6667, 0.3333, 0.3829], ["Si", 0.8333, 0.6667, 0.3829], ["Si", 0.8333, 0.1667, 0.3829], ["C", 0.1667, 0.6667, 0.3689], ["C", 0.3333, 0.0, 0.3689], ["C", 0.1667, 0.1667, 0.3689], ["C", 0.3333, 0.5, 0.3689], ["C", 0.5, 0.8333, 0.3689], ["C", 0.5, 0.3333, 0.3689], ["C", 0.6667, 0.6667, 0.3689], ["C", 0.8333, 0.0, 0.3689], ["C", 0.6667, 0.1667, 0.3689], ["C", 0.8333, 0.5, 0.3689], ["C", 0.0, 0.8333, 0.3689], ["C", 0.0, 0.3333, 0.3689], ["H", 0.1667, 0.6667, 0.3453], ["H", 0.3333, 0.0, 0.3453], ["H", 0.1667, 0.1667, 0.3453], ["H", 0.3333, 0.5, 0.3453], ["H", 0.5, 0.8333, 0.3453], ["H", 0.5, 0.3333, 0.3453], ["H", 0.6667, 0.6667, 0.3453], ["H", 0.8333, 0.0, 0.3453], ["H", 0.6667, 0.1667, 0.3453], ["H", 0.8333, 0.5, 0.3453], ["H", 0.0, 0.8333, 0.3453], ["H", 0.0, 0.3333, 0.3453], ["Si", 0.0036, 0.5018, 0.9999], ["Si", 0.1697, 0.8329, 0.9998], ["Si", 0.9991, 0.9997, 0.0024], ["Si", 0.1672, 0.3341, 0.9986], ["Si", 0.3323, 0.6652, 0.9989], ["Si", 0.3311, 0.1619, 0.0005], ["Si", 0.496, 0.4963, 0.999], ["Si", 0.6671, 0.8333, 0.0006], ["Si", 0.5002, 0.9998, 0.9991], ["Si", 0.6695, 0.3318, 0.9991], ["Si", 0.8342, 0.6652, 0.9985], ["Si", 0.8341, 0.1667, 0.002], ["C", 0.168, 0.6671, 0.0142], ["C", 0.3345, 0.9992, 0.0144], ["C", 0.1665, 0.1668, 0.0136], ["C", 0.3324, 0.4992, 0.0136], ["C", 0.5003, 0.8327, 0.013], ["C", 0.5004, 0.331, 0.0129], ["C", 0.6664, 0.6648, 0.0123], ["C", 0.8331, 0.9992, 0.0152], ["C", 0.667, 0.1653, 0.0139], ["C", 0.8343, 0.5003, 0.013], ["C", 0.0001, 0.8322, 0.0131], ["C", 0.0012, 0.3331, 0.0138], ["Si", 0.167, 0.6668, 0.0554], ["Si", 0.3338, 0.9998, 0.0556], ["Si", 0.1669, 0.1672, 0.0556], ["Si", 0.3327, 0.4998, 0.0552], ["Si", 0.4996, 0.833, 0.0551], ["Si", 0.5002, 0.3327, 0.055], ["Si", 0.6663, 0.6659, 0.0549], ["Si", 0.833, 0.9998, 0.0564], ["Si", 0.6663, 0.1663, 0.0556], ["Si", 0.8333, 0.5001, 0.0551], ["Si", 1.0, 0.8326, 0.0554], ["Si", 0.0007, 0.3336, 0.0555], ["C", 0.1667, 0.5, 0.0694], ["C", 0.3333, 0.8333, 0.0694], ["C", 0.1667, 1.0, 0.0694], ["C", 0.3333, 0.3333, 0.0694], ["C", 0.5, 0.6667, 0.0694], ["C", 0.5, 0.1667, 0.0694], ["C", 0.6667, 0.5, 0.0694], ["C", 0.8333, 0.8333, 0.0694], ["C", 0.6667, 1.0, 0.0694], ["C", 0.8333, 0.3333, 0.0694], ["C", 0.0, 0.6667, 0.0694], ["C", 0.0, 0.1667, 0.0694], ["Si", 0.1667, 0.5, 0.1112], ["Si", 0.3333, 0.8333, 0.1112], ["Si", 0.1667, 1.0, 0.1112], ["Si", 0.3333, 0.3333, 0.1112], ["Si", 0.5, 0.6667, 0.1112], ["Si", 0.5, 0.1667, 0.1112], ["Si", 0.6667, 0.5, 0.1112], ["Si", 0.8333, 0.8333, 0.1112], ["Si", 0.6667, 1.0, 0.1112], ["Si", 0.8333, 0.3333, 0.1112], ["Si", 0.0, 0.6667, 0.1112], ["Si", 0.0, 0.1667, 0.1112], ["C", 0.1667, 0.6667, 0.1252], ["C", 0.3333, 0.0, 0.1252], ["C", 0.1667, 0.1667, 0.1252], ["C", 0.3333, 0.5, 0.1252], ["C", 0.5, 0.8333, 0.1252], ["C", 0.5, 0.3333, 0.1252], ["C", 0.6667, 0.6667, 0.1252], ["C", 0.8333, 0.0, 0.1252], ["C", 0.6667, 0.1667, 0.1252], ["C", 0.8333, 0.5, 0.1252], ["C", 0.0, 0.8333, 0.1252], ["C", 0.0, 0.3333, 0.1252], ["Si", 0.1667, 0.6667, 0.1669], ["Si", 0.3333, 0.0, 0.1669], ["Si", 0.1667, 0.1667, 0.1669], ["Si", 0.3333, 0.5, 0.1669], ["Si", 0.5, 0.8333, 0.1669], ["Si", 0.5, 0.3333, 0.1669], ["Si", 0.6667, 0.6667, 0.1669], ["Si", 0.8333, 0.0, 0.1669], ["Si", 0.6667, 0.1667, 0.1669], ["Si", 0.8333, 0.5, 0.1669], ["Si", 0.0, 0.8333, 0.1669], ["Si", 0.0, 0.3333, 0.1669], ["C", 1.0, 0.5, 0.1806], ["C", 0.1667, 0.8333, 0.1806], ["C", 0.0, 0.0, 0.1806], ["C", 0.1667, 0.3333, 0.1806], ["C", 0.3333, 0.6667, 0.1806], ["C", 0.3333, 0.1667, 0.1806], ["C", 0.5, 0.5, 0.1806], ["C", 0.6667, 0.8333, 0.1806], ["C", 0.5, 1.0, 0.1806], ["C", 0.6667, 0.3333, 0.1806], ["C", 0.8333, 0.6667, 0.1806], ["C", 0.8333, 0.1667, 0.1806], ["Si", 1.0, 0.5, 0.2225], ["Si", 0.1667, 0.8333, 0.2225], ["Si", 0.0, 0.0, 0.2225], ["Si", 0.1667, 0.3333, 0.2225], ["Si", 0.3333, 0.6667, 0.2225], ["Si", 0.3333, 0.1667, 0.2225], ["Si", 0.5, 0.5, 0.2225], ["Si", 0.6667, 0.8333, 0.2225], ["Si", 0.5, 1.0, 0.2225], ["Si", 0.6667, 0.3333, 0.2225], ["Si", 0.8333, 0.6667, 0.2225], ["Si", 0.8333, 0.1667, 0.2225], ["C", 0.1667, 0.6667, 0.2364], ["C", 0.3333, 0.0, 0.2364], ["C", 0.1667, 0.1667, 0.2364], ["C", 0.3333, 0.5, 0.2364], ["C", 0.5, 0.8333, 0.2364], ["C", 0.5, 0.3333, 0.2364], ["C", 0.6667, 0.6667, 0.2364], ["C", 0.8333, 0.0, 0.2364], ["C", 0.6667, 0.1667, 0.2364], ["C", 0.8333, 0.5, 0.2364], ["C", 0.0, 0.8333, 0.2364], ["C", 0.0, 0.3333, 0.2364], ["H", 0.1667, 0.6667, 0.26], ["H", 0.3333, 0.0, 0.26], ["H", 0.1667, 0.1667, 0.26], ["H", 0.3333, 0.5, 0.26], ["H", 0.5, 0.8333, 0.26], ["H", 0.5, 0.3333, 0.26], ["H", 0.6667, 0.6667, 0.26], ["H", 0.8333, 0.0, 0.26], ["H", 0.6667, 0.1667, 0.26], ["H", 0.8333, 0.5, 0.26], ["H", 0.0, 0.8333, 0.26], ["H", 0.0, 0.3333, 0.26], ["O", 0.9807, 0.4907, 0.6435], ["O", 0.9926, 0.1574, 0.6901], ["O", 0.3997, 0.6378, 0.7123], ["O", 0.52, 0.8476, 0.9009], ["O", 0.3851, 0.5538, 0.9048], ["Mg", 0.5005, 0.3272, 0.6624], ["O", 0.8844, 0.4476, 0.7016], ["O", 0.8315, 0.1706, 0.6411], ["O", 0.1417, 0.5062, 0.6832], ["O", 0.2357, 0.6864, 0.9058], ["O", 0.4936, 0.0033, 0.963], ["Mg", 0.2398, 0.521, 0.7515], ["O", 0.9939, 0.0081, 0.641], ["O", 0.0163, 0.8052, 0.9145], ["Mg", 0.0561, 0.5155, 0.8144], ["O", 0.3604, 0.0167, 0.9084], ["Si", 0.0154, 0.5459, 0.679], ["Mg", 0.3439, 0.7864, 0.8207], ["Mg", 0.4976, 0.1718, 0.9434], ["O", 0.1829, 0.1284, 0.9062], ["Mg", 0.6448, 0.1428, 0.6624], ["O", 0.2575, 0.2558, 0.8044], ["O", 0.6632, 0.3955, 0.7462], ["O", 0.6553, 0.2402, 0.8934], ["O", 0.0749, 0.3453, 0.7357], ["O", 0.6757, 0.3195, 0.9631], ["O", 0.8664, 0.0686, 0.8079], ["O", 0.1817, 0.8418, 0.6414], ["Mg", 0.7471, 0.433, 0.7851], ["Si", 0.368, 0.7699, 0.7173], ["O", 0.4071, 0.1996, 0.8677], ["O", 0.4952, 0.3412, 0.9177], ["Si", 0.5673, 0.2373, 0.7312], ["Mg", 0.7046, 0.9459, 0.7797], ["O", 0.6126, 0.2931, 0.8163], ["Si", 0.328, 0.4293, 0.7962], ["Mg", 0.8777, 0.335, 0.8777], ["O", 0.8613, 0.5329, 0.9126], ["O", 0.048, 0.7069, 0.6876], ["Mg", 0.6749, 0.6658, 0.6635], ["O", 0.5165, 0.9035, 0.7331], ["O", 0.4914, 0.501, 0.6445], ["O", 0.9114, 0.6966, 0.7528], ["Mg", 0.133, 0.9708, 0.9415], ["Si", 0.2661, 0.062, 0.8856], ["O", 0.8375, 0.6673, 0.962], ["O", 0.2094, 0.4842, 0.7976], ["O", 0.6408, 0.105, 0.7836], ["Si", 0.8363, 0.0059, 0.9522], ["Si", 0.5753, 0.1249, 0.8137], ["Mg", 0.1649, 0.9122, 0.8193], ["Mg", 0.4534, 0.3274, 0.8313], ["Mg", 0.0163, 0.1846, 0.8997], ["Mg", 0.5632, 0.6242, 0.7398], ["O", 0.5023, 0.8189, 0.796], ["Mg", 0.1612, 0.1391, 0.6646], ["O", 0.9982, 0.3541, 0.9117], ["O", 0.8367, 0.1502, 0.9649], ["O", 0.6552, 0.3159, 0.6421], ["Mg", 0.0713, 0.6739, 0.7662], ["O", 0.6837, 0.0109, 0.6871], ["O", 0.1906, 0.9956, 0.6897], ["Mg", 0.8534, 0.3741, 0.9392], ["O", 0.3254, 0.6668, 0.9631], ["O", 0.179, 0.8431, 0.9641], ["O", 0.7209, 0.8787, 0.8511], ["Mg", 0.3171, 0.3068, 0.9417], ["O", 0.9831, 0.0022, 0.9647], ["O", 0.7318, 0.6944, 0.9114], ["O", 0.5017, 0.2415, 0.6995], ["O", 0.6774, 0.829, 0.6421], ["Mg", 0.4415, 0.9513, 0.7699], ["Mg", 0.8918, 0.3414, 0.7401], ["Mg", 0.0545, 0.6622, 0.8904], ["O", 0.8496, 0.0146, 0.9172], ["O", 0.941, 0.4621, 0.7763], ["Mg", 0.1661, 0.4997, 0.939], ["O", 0.3317, 0.1804, 0.641], ["Si", 0.1002, 0.2259, 0.7189], ["O", 0.8074, 0.6204, 0.8064], ["O", 0.4942, 0.9962, 0.6404], ["O", 0.8014, 0.0325, 0.7424], ["Mg", 0.29, 0.1333, 0.7216], ["O", 0.4798, 0.4824, 0.9635], ["O", 0.9027, 0.1682, 0.8635], ["O", 0.7162, 0.7623, 0.7733], ["O", 0.6939, 0.8596, 0.964], ["O", 0.6478, 0.0784, 0.842], ["O", 0.4622, 0.5076, 0.8196], ["Si", 0.8596, 0.7529, 0.7817], ["Si", 0.1922, 0.8579, 0.6768], ["Mg", 0.8019, 0.57, 0.7187], ["O", 0.9592, 0.5154, 0.8538], ["Mg", 0.5456, 0.5541, 0.9252], ["O", 0.1537, 0.7307, 0.8063], ["Mg", 0.3356, 0.8337, 0.9413], ["O", 0.1189, 0.1243, 0.7429], ["O", 0.3183, 0.1503, 0.9638], ["Mg", 0.5519, 0.7154, 0.826], ["Si", 0.7952, 0.0479, 0.84], ["O", 0.3987, 0.0059, 0.8141], ["O", 0.2582, 0.2959, 0.7], ["Si", 0.5577, 0.3191, 0.8871], ["O", 0.3814, 0.7005, 0.8546], ["Mg", 0.0566, 0.1068, 0.7854], ["Mg", 0.7995, 0.5485, 0.8451], ["Si", 0.3777, 0.6891, 0.8904], ["Mg", 0.5366, 0.027, 0.8842], ["O", 0.6614, 0.6156, 0.7042], ["Mg", 0.8304, 0.0026, 0.6633], ["O", 0.011, 0.4986, 0.9644], ["O", 0.1763, 0.3352, 0.6419], ["Si", 0.8619, 0.6756, 0.9262], ["O", 0.4258, 0.113, 0.7488], ["O", 0.3927, 0.4774, 0.7626], ["O", 0.6905, 0.1878, 0.7259], ["O", 0.172, 0.3356, 0.9621], ["O", 0.0032, 0.9004, 0.7946], ["O", 0.62, 0.4521, 0.8648], ["Mg", 0.7105, 0.8498, 0.8944], ["O", 0.824, 0.6563, 0.6422], ["Mg", 0.0071, 0.3121, 0.6623], ["Mg", 0.3143, 0.483, 0.6782], ["Si", 0.6824, 0.0291, 0.7215], ["O", 0.3254, 0.8385, 0.6902], ["O", 0.1739, 0.941, 0.8616], ["O", 0.2514, 0.7192, 0.7448]]}, "definitions": "The barrier for holes is the channel's valence edge less the insulator's, and that for electrons is the insulator's conduction edge less the channel's. By our own rule, the glass's valence edge passes over one filled level for every 20 anions, which in oxides usually puts it 0.2 to 0.7 eV under the highest, and with nitrogen can put it further. Its conduction edge passes over up to as many empty levels that are spread over fewer than ten atoms.", "run_times": ["r²SCAN and HSE06 on the channel's crystal (8 atoms): 8 s on 16 vCPUs (Intel Xeon).", "melt, quench and vibrations of the glass with PET-MAD, 6 runs (124 atoms): 2,793 to 3,827 s each on 4 vCPUs (AMD EPYC).", "r²SCAN relaxation of the glass in the DFT code, 6 runs (124 atoms): 147 to 289 s each on 16 vCPUs (AMD EPYC, Intel Xeon).", "levels of the glass in the DFT code, once with HSE06 and twice with dielectric-dependent PBE0, 6 runs (124 atoms): 283 to 440 s each on 16 vCPUs (AMD EPYC, Intel Xeon).", "melt and quench of the insulator on the channel with PET-MAD, 10 runs (295 atoms): 744 to 2,264 s each on 16 vCPUs (AMD EPYC, Intel Xeon).", "r²SCAN relaxation of the stack in the DFT code, 10 runs (391 atoms): 143 to 557 s each on 16 vCPUs (AMD EPYC, Intel Xeon)."]}